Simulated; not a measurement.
{"formula": "Mg2FeO3", "space_group": "P-1", "property": "effective masses", "method": {"name": "r²SCAN+U without spin–orbit coupling or phonons, as the bare bands' conductivity masses, averaged over each edge's carriers at 300 K", "program": "The DFT code and BoltzTraP2 26.3.1"}, "notes": ["A carrier's mass is the harmonic mean over directions.", "The distance to the next band is the least at one k-point, among the states within 0.1 eV of the edge.", "The moments are held in their order, which a real crystal may have lost at 300 K. Another order, even of nearly the same energy, can halve or double a heavy mass.", "These masses can depend strongly on the U, and with the same U two codes differed by a quarter in one of our tests. Real carriers in such a crystal may hop as small polarons, which are left out.", "The remaining notes are on the crystal's structure and ground state.", "The crystal's structure is within 0.1 Å of space group C2/m.", "In our tests on oxides, the gap in r²SCAN with a U missed measured ones by 0.5 eV on average, and was about as often too wide as too narrow.", "r²SCAN+U can choose the wrong magnetic order, or give one to a crystal that really has none.", "With a U, an order of the d orbitals can distort a crystal far more than it really does."], "caution": "Some of these results are doubtful; see the notes after them.", "values": {"electron_mass_mₑ": 1.8, "electron_masses_by_direction_mₑ": {"at 7° from a": 1.5, "at 13° from [011]": 1.7, "at 10° from [01−1]": 2.4}, "electron_density_of_states_mass_mₑ": 1.3, "effective_density_of_conduction_states_at_300_K_per_cm3": 3.6e+19, "distance_to_the_next_conduction_band_of_its_spin_eV": 0.16, "hole_mass_mₑ": 9.0, "hole_masses_by_direction_mₑ": {"at 14° from [111]": 4.3, "at 16° from [1−10]": 14, "at 9° from [11−1]": 29}, "hole_density_of_states_mass_mₑ": 10, "effective_density_of_valence_states_at_300_K_per_cm3": 8.1e+20, "distance_to_the_next_valence_band_of_its_spin_eV": 1.04}, "structure": {"cell": {"a": 2.999, "b": 4.249, "c": 5.18, "alpha": 113.65, "beta": 105.72, "gamma": 90.46}, "sites": [["Mg", "2i", 0.3363, 0.3319, 0.667], ["Fe", "1a", 0, 0, 0], ["O", "1c", 0, 0.5, 0], ["O", "2i", 0.3177, 0.8247, 0.6531]], "relaxed_in": "r²SCAN+U (U = 2.5 eV on Fe)", "starting_structure": "a calculated one from the Open Quantum Materials Database"}, "ground_state": {"method": "r²SCAN+U", "program": "dft", "energy_above_hull_meV_per_atom": 16, "magnetic_order": "antiferromagnetic"}, "notes_on_the_results": {"notes": ["The magnetic cell is twice as large as the crystal's primitive cell. That folds the bands, so the next band can be the same one, brought from another wavevector.", "The remaining notes are on the crystal's structure and ground state.", "The crystal's relaxation began in space group Immm with 6 atoms in the primitive cell, and didn't keep that symmetry.", "The lowest calculated mixture of competing phases rests on the fitted energy of Fe, with which that metal's compounds are usually off by 0.1 eV for each of its atoms, and seldom by over 0.3. Alloys and other metal-rich compounds of Fe are left out in r²SCAN+U, and one of them might lower the mixture."], "on_the_method": {"known_error": "We have no test on magnets or on bands as narrow as its holes', whose masses depend strongly on the functional and the U, and whose real carriers often hop as small polarons."}}, "run_times": {"this_property": ["r²SCAN+U single point with band energies, 5 runs (12 atoms, 378 k-points, spin-polarised): from 17 s (bands at 130 k-points) to 25 s (bands at 320 k-points) on 16 vCPUs (AMD EPYC), summing to 1.7 min.", "BoltzTraP2, band interpolation and Boltzmann transport (12 atoms, 6 bands, 662 irreducible k-points): 21 s on 4 vCPUs (AMD EPYC).", "Together these used 29 vCPU-minutes."]}}